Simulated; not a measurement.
{"formula": "Rb4La3CeSe8", "space_group": "R-3m", "property": "lattice thermal conductivity", "of": {"temperature_K": 300}, "method": {"name": "the phonons' Boltzmann equation with three-phonon, four-phonon and isotope scattering but none by spins, and wave-like tunnelling between branches, on forces from r²SCAN+rVV10", "program": "The DFT code, phono3py 4.13 and FourPhonon 1.3, with our own scripts for the force constants", "known_error": "In our test of r²SCAN near 300 K on 44 crystals that are bonded in three dimensions, it lay typically 13% above single crystals' measured values and 50% above polycrystals', and one in ten was off by a factor of 2. None of those was a metal or a magnet, or held hydrogen."}, "notes": ["La and Ce are ordered here on sites with like surroundings, over which a real sample may mix them at random. The conductivity is the ordered model's. Scattering by disorder is left out, so the disordered alloy's may be several times lower, above all where it mixes unlike masses.", "The conductivity is a mean over directions, for the perfect lattice as it is at 0 K, whether or not that survives to this temperature.", "The force constants were fitted to the forces in 84 randomly displaced supercells, with Born charges found by perturbation theory with PBEsol+U, on the crystal as relaxed in that, with a U of 4 eV on Ce.", "The forces are those of the ferromagnetic state that was calculated, at 0 K. Heat that the spins carry is left out, and so is their scattering of phonons. That scattering would lower the lattice's part, above all where the spins are disordered. In our test at 300 K, MnF₂, MnO and MnTe, and NiO and Fe₂O₃ with a U, came out at 0.7 to 1.4 times their measured conductivities, but Cr₂O₃ at 3.4 times.", "The strongest bonds set the cubic forces' share, which says little of a loosely held atom.", "The carriers' medians are weighted by the heat that each mode carries, and that of the free path needn't be the product of the other two. These medians follow whichever modes still carry the heat, so more scattering can raise them.", "Branches are counted from the lowest at each wavevector.", "The phonons' mesh has 441 wavevectors, and a listed mode's share of the heat is that of all its equivalent wavevectors together. The modes nearest Γ also stand for the longer waves that the mesh misses, so their shares, and those of the lowest frequencies, depend on the mesh.", "Tunnelling between branches is in the conductivity, and is left out of the shares of the heat and of the medians.", "This cell is nearly made up of copies of a smaller one, whose branches it folds together, so tunnelling's share isn't settled. In our test, on structures that a learned potential relaxed and with its forces, practically pure MgO, Si and AlN in cells of 16 to 64 atoms got 11 to 25% less conductivity than in their own cells, and up to 22% of it counted as tunnelling, against under 1%.", "An element's sites are numbered in the order in which the structure lists them.", "The heat capacity and the diffusivity too are the vibrations' alone.", "Wavevectors q are in the reciprocal axes of the conventional cell.", "The remaining notes are on the crystal's structure and ground state.", "r²SCAN leaves the 4f electron of trivalent Ce at the Fermi level, which can make an insulator a metal. A partly filled 4f shell has several states in r²SCAN, and a calculation can end in one that is up to 0.1 eV per atom above the lowest.", "r²SCAN+rVV10 can choose the wrong magnetic order, or give one to a crystal that really has none."], "caution": "The crystal's structure or ground state is in some doubt; see the notes after the results.", "structure": {"cell": {"a": 8.858, "c": 23.635}, "sites": [["Rb", "3a", 0, 0, 0], ["Rb", "9e", 0.5, 0, 0], ["La", "9d", 0.5, 0, 0.5], ["Ce", "3b", 0, 0, 0.5], ["Se", "6c", 0, 0, 0.2351], ["Se", "18h", 0.1655, 0.8345, 0.5681]], "relaxed_in": "r²SCAN+rVV10", "starting_structure": "a calculated one from the Alexandria database"}, "values": {"conductivity_W_per_m_K": 3.0, "conductivity_by_axis_W_per_m_K": {"a": 3.5, "b": 3.5, "c": 2.0}, "isotopically_pure_conductivity_W_per_m_K": 3.0, "conductivity_in_100_nm_grains_W_per_m_K": 2.3, "conductivity_by_axis_within_one_100_nm_grain_W_per_m_K": {"a": 2.8, "b": 2.8, "c": 1.4}, "frequency_below_which_heat_is_carried_in_100_nm_grains_cm-1": {"50%": 56, "90%": 110}, "percent_of_heat_by_the_lowest_three_branches_in_100_nm_grains": 41, "lattice_thermal_diffusivity_mm2_per_s": 2.5, "isochoric_heat_capacity_MJ_per_m3_K": 1.21, "heat_carriers": {"median_free_path_nm": 18, "median_speed_km_per_s": 1.7, "median_lifetime_ps": 9.5, "percent_of_heat_capacity_that_carries_half_the_heat": 4.2}, "frequency_below_which_heat_is_carried_cm-1": {"50%": 50, "90%": 101}, "percent_of_heat_by_frequency_cm-1": {"0 to 20": 14, "20 to 40": 21, "40 to 60": 28, "60 to 80": 18, "80 to 100": 8, "100 to 120": 3, "120 to 140": 2, "140 to 160": 3, "over 160": 2}, "percent_of_heat_by_branch": {"1": 18, "2": 16, "3": 17, "4": 7, "5": 5, "6": 3, "7 to 48": 34}, "modes_that_carry_the_most_heat": [{"branch": 1, "at": "q = (0, 1/7, 1/3)", "equivalent_wavevectors": 6, "frequency_cm-1": 14, "speed_km_per_s": 1.8, "lifetime_ps": 190, "percent_of_heat": 3.6}, {"branch": 2, "at": "q = (0, 1/7, 1/3)", "equivalent_wavevectors": 6, "frequency_cm-1": 15, "speed_km_per_s": 1.8, "lifetime_ps": 160, "percent_of_heat": 3.4}, {"branch": 3, "at": "q = (1/7, 0, 0)", "equivalent_wavevectors": 6, "frequency_cm-1": 24, "speed_km_per_s": 3.9, "lifetime_ps": 19, "percent_of_heat": 2.2}, {"branch": 3, "at": "q = (0, 0, 1/3)", "equivalent_wavevectors": 2, "frequency_cm-1": 16, "speed_km_per_s": 3.4, "lifetime_ps": 87, "percent_of_heat": 1.9}, {"branch": 2, "at": "q = (1/7, 0, 0)", "equivalent_wavevectors": 6, "frequency_cm-1": 14, "speed_km_per_s": 2.4, "lifetime_ps": 40, "percent_of_heat": 1.7}, {"branch": 1, "at": "q = (1/7, 0, 2/3)", "equivalent_wavevectors": 6, "frequency_cm-1": 21, "speed_km_per_s": 1.9, "lifetime_ps": 91, "percent_of_heat": 1.6}, {"branch": 3, "at": "q = (1/7, 0, 1/3)", "equivalent_wavevectors": 6, "frequency_cm-1": 27, "speed_km_per_s": 3.3, "lifetime_ps": 18, "percent_of_heat": 1.2}, {"branch": 3, "at": "q = (1/7, 1/7, 1/3)", "equivalent_wavevectors": 12, "frequency_cm-1": 44, "speed_km_per_s": 3.6, "lifetime_ps": 8.3, "percent_of_heat": 1.1}], "heat_capacity_weighted_anharmonic_linewidth_percent_of_frequency": 1.3, "cubic_forces_at_classical_thermal_displacements_percent_of_harmonic": 20, "four_phonon_percent_of_heat_carrying_phonons_scattering": 10, "tunnelling_percent_of_conductivity": null}, "ground_state": {"method": "r²SCAN+rVV10", "program": "dft", "energy_above_hull_meV_per_atom": 0, "magnetic_order": "ferromagnetic", "kind_of_order_is_decided_in_this_method": false}, "notes_on_the_results": {"notes": ["The conductivity would be 11% higher without four-phonon scattering, and 3% lower in the relaxation-time approximation.", "Our own correction for the longest sound waves, which phono3py's mesh samples poorly, gives 7% of the conductivity.", "The grains' walls are taken to scatter every phonon. The conductivity in grains includes 0.29 W/(m K) of tunnelling, which was calculated again with the walls' scattering added to the modes' widths. The values by axis within one grain include tunnelling.", "Tunnelling isn't calculated again for the mean values without four-phonon scattering and with one isotope of each element, but is held at 0.29 W/(m K).", "By the fitted force constants, the lowest optical mode at Γ is 54 cm⁻¹, with 37% of its kinetic energy on La, 34% on Se (29% on Se2) and 28% on Rb (21% on Rb2); and the lowest mode of the waves that double the cell, at q = (0, 0, 3/2), is 35 cm⁻¹, moving the atoms mostly perpendicular to c, with 46% of its kinetic energy on Se (35% on Se2 and 11% on Se1), 40% on La and 14% on Ce. Under 40 cm⁻¹ the fit can be off by tens of cm⁻¹, and can hide a weak instability. A mode can be low because its atoms are heavy, so these shares needn't show which atom is held most loosely.", "A separate calculation of its harmonic spectrum, by frozen waves, found no imaginary mode at its own wavevectors.", "The remaining notes are on the crystal's structure and ground state.", "The magnetic order is undecided, since the lowest states are too close to rank with confidence. The spins lie 8.9 Å or more apart and hardly couple, so they would be paramagnetic at all but the lowest temperatures.", "Beside the open 4f shell of trivalent Ce, the gap in r²SCAN+rVV10 usually opens at the 4f levels, and one of this size was typically a third of HSE06's in our tests."]}, "run_times": {"this_property": ["Drawing of randomly displaced supercells: 1 s on 4 vCPUs (Intel Xeon).", "r²SCAN+rVV10 single point, 88 runs (spin-polarised): from 45 s (48 atoms, 4 k-points) to 7.4 min (80 atoms, 6 k-points) on 16 vCPUs, summing to 3.7 h.", "PBEsol+U single point, 5 runs (16 atoms, spin-polarised): from 19 s (16 k-points, light settings) to 65 s (108 k-points) on 4 vCPUs (Intel Xeon), summing to 2.9 min.", "PBEsol+U search for the lowest filling of the orbitals, 2 runs (16 atoms, 9 k-points, spin-polarised, light settings): 19 to 85 s each on 4 vCPUs (Intel Xeon).", "PBEsol+U relaxation (16 atoms, 25 k-points, spin-polarised, 5 steps): 73 s on 16 vCPUs (Intel Xeon).", "PBEsol+U single point with band energies, 2 runs (16 atoms, 108 k-points, spin-polarised): 27 s (bands at 3 k-points) and 40 s (bands at 28 k-points) on 16 vCPUs (Intel Xeon).", "PBEsol+U DFPT permittivity and Born charges with their ground state (16 atoms, 3×3×3 k-mesh, 6×6×6 k-mesh for the field's response in a reduced basis, spin-polarised): 5.3 min on 32 vCPUs (Intel Xeon).", "phono3py and FourPhonon, phonon Boltzmann transport with three-phonon scattering and randomly sampled four-phonon processes, after a fit of force constants to given forces (16 atoms, 441 three-phonon q-points): 2.9 min on 16 vCPUs (AMD EPYC).", "Together these used 64 vCPU-hours."]}}